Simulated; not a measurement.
{"formula": "Ba2CaAuO6", "space_group": "Fm-3m", "property": "magnetocrystalline anisotropy and orbital moments", "method": {"name": "r²SCAN with spin–orbit coupling, by second variation with a local stand-in for r²SCAN's exchange–correlation kernel in the spins' response", "program": "dft", "known_error": "On 20 ferromagnetic metals in our tests, given their measured structures and orders, it had the measured easy direction for 15 and the anisotropy constant within a factor of two for 10, but another order can reverse its sign."}, "notes": ["These values belong to the calculated collinear order, which may well not be the real one, and another order would have others.", "The finest k-mesh has 343 points, with 90 empty bands and a smearing of 0.1 eV.", "By its cubic symmetry the crystal has no anisotropy of second order.", "The remaining notes are on the crystal's structure and ground state.", "Without a U, r²SCAN can turn an insulating oxide or halide with moments into a metal.", "r²SCAN can give a metal moments that are too large, or that the real one lacks, and can choose the wrong order."], "structure": {"cell": {"a": 8.414}, "sites": [["Ba", "8c", 0.25, 0.25, 0.25], ["Ca", "4a", 0, 0, 0], ["Au", "4b", 0.5, 0.5, 0.5], ["O", "24e", 0.2656, 0, 0]], "relaxed_in": "r²SCAN", "starting_structure": "a calculated one from the Alexandria database"}, "values": {"anisotropy_constant_MJ_per_m3": null}, "ground_state": {"method": "r²SCAN", "program": "dft", "energy_above_hull_meV_per_atom": 75, "magnetic_order": "ferromagnetic"}, "notes_on_the_results": {"notes": ["None of the figures below is given as a value, since it is an oxide or a halide that comes out as a metal, which is often false and then spoils the anisotropy.", "Spin–orbit coupling is added to the collinear state by second variation. In r²SCAN the spin moments within atomic spheres are Au 0.14, O 0.13 μB. The net spin moment gives μ₀M = 0.08 T.", "Orbital moments within atomic spheres, in second variation, with the spins along a, and positive where parallel to the atom's spin: Au 0.069; O 0.019 μB."]}, "run_times": {"this_property": ["r²SCAN single point with force-theorem magnetic anisotropy (10 atoms, 7×7×7 k-mesh, spin-polarised): 46 s on 4 vCPUs (Intel Xeon)."]}}